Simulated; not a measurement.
{"formula": "SrLaGaO4", "space_group": "I4mm", "property": "point defect", "of": {"defect": "O vacancy", "site": ["O", "4b", 0, 0.5, 0.147]}, "method": {"name": "DD-RSH-CAM supercell at one k-point, with the atoms held where r²SCAN left them after a search in PBEsol, and corrected for its size", "program": "VASP 6.6.1, with our DFT code for the band gap and the permittivities, and pydefect 0.10.1 for the correction", "known_error": "Seven anion vacancies' levels were 0.2 eV from measured ones on average."}, "notes": ["Charges from +2 to 0 were calculated, in a supercell of 63 atoms whose images lie 10.3 Å apart. There, at one mean-value k-point, away from Γ, VASP relaxed nine defect structures with PBEsol, and then, with r²SCAN, the best at each charge that the defect held. A relaxation stops, often at its first step in the second functional, once it is predicted to gain under 4 meV more in the first or 8 meV in the second, and that gain is counted. One that runs out of steps may have up to 50 meV left. The size correction (after Kumagai and Oba) uses a static permittivity of 21 to 29 by axis. Of three sites it is on the one that is lowest at a charge of +2, by 0.04 and 0.38 eV in PBEsol. Its other charges were started only there, and on another site its levels may differ.", "The remaining notes are on the crystal's structure and ground state.", "The gap in r²SCAN is typically 20 to 30% too narrow, by our tests."], "caution": "Some of these results are doubtful; see the notes after them.", "structure": {"cell": {"a": 3.849, "c": 12.575}, "sites": [["Sr", "2a", 0, 0, 0], ["La", "2a", 0, 0, 0.2836], ["Ga", "2a", 0, 0, 0.6353], ["O", "2a", 0, 0, 0.4739], ["O", "2a", 0, 0, 0.8068], ["O", "4b", 0, 0.5, 0.147]], "relaxed_in": "r²SCAN", "starting_structure": "a calculated one from the Materials Project"}, "values": {"host_band_gap_eV": 5.92, "stable_charges": [2, 1, 0], "further_charges_may_be_stable": true, "transition_levels": [{"charges": "+2/+1", "above_valence_band_eV": 4.0, "below_conduction_band_eV": 1.92}, {"charges": "+1/0", "above_valence_band_eV": 4.18, "below_conduction_band_eV": 1.74}]}, "ground_state": {"method": "r²SCAN", "program": "our DFT code", "energy_above_hull_meV_per_atom": 0, "magnetic_order": "none"}, "notes_on_the_results": {"notes": ["VASP then ran DD-RSH-CAM on three of the defect's structures and on the perfect cell, with the atoms held. Those are the states that were stable in r²SCAN or might become so, and the hybrid hasn't tested any other charge. The valence-band top is the perfect cell's highest level, moved by r²SCAN's step from its k-point to the true top, and the gap of 5.9 eV is DD-RSH-CAM's by our DFT code. DD-RSH-CAM's share of exact exchange falls from 100% at short range to 24% at long range, which is the inverse of the crystal's electronic permittivity, and is half way between at 0.3 Å.", "As the Fermi level rises through the gap, the defect's charge goes from +2 to +1, then 0. (+2/+1) lies 4.00 eV above the valence-band top and 1.92 eV below the conduction-band bottom. (+1/0) lies 4.18 eV above the valence-band top and 1.74 eV below the conduction-band bottom. No negative state was found to be stable in the gap.", "Counting from the valence-band top, the study from r²SCAN's energies, in HSE06's gap of 4.8 eV, has (+2/+1) at 3.16 eV; (+1/0) at 3.32 eV. That puts (+2/+1) 1.62 eV and (+1/0) 1.46 eV below HSE06's conduction-band bottom.", "At a charge of +2, its 2 nearest Ga (at first 1.93 Å away) move about 0.1 Å outwards. At a charge of +1, with one unpaired electron, its 2 nearest Ga (at first 1.93 Å away) move about 0.05 Å inwards. At a charge of 0, its 2 nearest Ga (at first 1.93 Å away) move about 0.25 Å inwards.", "Much of the conduction-band bottom lies on La, whose 4f levels r²SCAN misplaces, so the defect's levels are less sure than usual. No run was made at a negative charge, since the search stops where PBEsol shows no level of the defect's own for more electrons, so such a state isn't ruled out.", "The charge +1 is stable by only 0.09 eV, which is within this method's error, so it may not be stable at all. In our tests on nine oxides of Zn, Cd or main-group metals, DD-RSH-CAM's gap was always wider than the measured one, by 0.7 eV on average. So this gap may be too wide, and levels may lie nearer one edge or both than is given."]}, "run_times": {"this_property": ["Our DFT code, r²SCAN DFPT permittivity and Born charges with their ground state (7 atoms, 100 k-points, further k-points of its own for the field's response): 19 s on 4 vCPUs (AMD EPYC).", "Our DFT code, RPA@r²SCAN dielectric matrix at one q-point with its ground state (7 atoms, 9 k-points, 836 empty bands, 150 eV screening cutoff): 17 s on 4 vCPUs (Intel Xeon).", "Our DFT code, DD-RSH-CAM single point (7 atoms, 75 k-points): 23 s on 16 vCPUs (Intel Xeon).", "Our DFT code, DD-RSH-CAM's screened stand-in single point with band energies (7 atoms, 75 k-points, bands at 4 k-points): 34 s on 16 vCPUs (Intel Xeon).", "Our DFT code, r²SCAN single point (7 atoms, 100 k-points): 5 s on 4 vCPUs (Intel Xeon).", "Our DFT code, HSE06 single point with band energies (7 atoms, 75 k-points, bands at 4 k-points): 23 s on 16 vCPUs (Intel Xeon).", "Our DFT code, r²SCAN single point with band energies (7 atoms, 243 k-points, bands at 4 k-points): 5 s on 4 vCPUs (Intel Xeon).", "Our DFT code, r²SCAN DFPT Γ-point phonons, permittivity and Born charges with their ground state (7 atoms, 100 k-points, further k-points of its own for the field's response): 29 s on 4 vCPUs (AMD EPYC).", "pydefect, finite-size charge corrections, 10 runs: 2 to 4 s each on 4 vCPUs (Intel Xeon), summing to 26 s.", "Its runs, timed or not, include those on the perfect crystal, and the semilocal search for the defect's structures."]}}